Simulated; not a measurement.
{"formula": "Na3Tb2BiS6", "space_group": "C2/m", "property": "orbital make-up of the electronic states", "method": {"name": "r²SCAN, with Löwdin's projections of the states", "program": "our DFT code", "known_error": "In our tests on 61 crystals, our DFT code and VASP agreed within 0.05 eV on a centre and 1 point on a share nine times in ten, but another choice of orbitals often changes a share by 10 to 60% of itself, and typically moves a centre by 0.1 eV, or by 0.3 for an early metal's d and 0.7 for a metal's p."}, "notes": ["Our DFT code projects the states on free atoms' orbitals, made orthogonal by Löwdin's method, and our own script averages over energy, so counts and shares are approximate.", "A shell's centre is the mean energy of the middle 80% of its filled states, over all its element's atoms, and its marks are the means around their 10% and 90% points. Its count includes its share of the bonds, so a formally empty shell has one too.", "Energies are from the valence-band top, and states are counted down to −17 eV. A shell may have gaps between its marks, so its centre is a mean and needn't be a level. Weight in a distant band can pull a mark far out, and the centre too.", "The shares of the highest filled and the lowest empty state are means over any states that are degenerate with them. Those within 0.3 eV can differ, since a flatter band nearby can outweigh that state.", "The rest of the states lies in shells that aren't named, such as most elements' outer s, or in no orbital, as between the atoms. Most metals' empty p shells aren't projected on, so their neighbours' counts and shares take in part of that weight.", "The d shell of Tb is wide enough to take in part of the neighbours' states, so its weight in the filled states can be too high.", "These states are calculated without spin–orbit coupling, which would split Bi 6p.", "The remaining notes are on the crystal's structure and ground state.", "Tb is calculated as trivalent, with its 4f electrons held in the core, so their moment and levels are left out. Its PAW file is pslibrary's, regenerated with an added f projector that was set by agreement with VASP.", "Without spin–orbit coupling, the gap in r²SCAN of a compound of Pb, Bi or Po can be far wider than the real one, as it is in PbTe and Bi₂Te₃.", "With spin–orbit coupling a gap in r²SCAN is usually too narrow, so it needn't be nearer the real one than the gap without.", "The ground state's values with spin–orbit coupling are our DFT code's without it, plus the changes that VASP finds in r²SCAN, since our DFT code can't add it with our PAW files that hold 4f electrons in the core."], "caution": "The crystal's structure or ground state is in some doubt; see the notes after the results.", "structure": {"cell": {"a": 6.955, "b": 12.046, "c": 7.036, "beta": 109.25}, "sites": [["Na", "2a", 0, 0, 0], ["Na", "4g", 0, 0.3366, 0], ["Tb", "4h", 0, 0.167, 0.5], ["Bi", "2d", 0, 0.5, 0.5], ["S", "4i", 0.2375, 0, 0.7318], ["S", "8j", 0.2472, 0.3301, 0.7318]], "relaxed_in": "r²SCAN", "starting_structure": "a calculated one from the Alexandria database"}, "values": {"filled_shells": {"Tb 5d": {"electrons_per_atom": 1.8, "centre_eV": null, "lower_mark_eV": null, "upper_mark_eV": -1.0}, "Bi 6s": {"electrons_per_atom": 2.0, "centre_eV": -9.37, "lower_mark_eV": -12.7, "upper_mark_eV": -1.6}, "Bi 6p": {"electrons_per_atom": 2.1, "centre_eV": null, "lower_mark_eV": null, "upper_mark_eV": -2.2}, "S 3p": {"electrons_per_atom": 4.9, "centre_eV": -1.65, "lower_mark_eV": -3.2, "upper_mark_eV": -0.6}}, "shares_within_0.3_eV_of_the_valence_band_top_percent": {"S 3p": 79, "Bi 6s": 12, "Tb 5d": 7, "the rest": 2}, "shares_within_0.3_eV_of_the_conduction_band_bottom_percent": {"Tb 5d": 73, "S 3p": 10, "Bi 6p": 2, "the rest": 15}, "shares_of_the_highest_filled_state_percent": {"S 3p": 79, "Bi 6s": 12, "Tb 5d": 7, "the rest": 2}, "shares_of_the_lowest_empty_state_percent": {"Tb 5d": 74, "S 3p": 9, "the rest": 17}}, "ground_state": {"method": "r²SCAN", "program": "our DFT code", "energy_above_hull_meV_per_atom": 0, "magnetic_order_without_4f_moments": "none"}, "notes_on_the_results": {"notes": ["Part of Tb 5d lies far down, among the s bands, which pull its lower mark down to −11.5 eV, and can pull its centre too, which comes out at −3.17 eV, so neither is given as a value.", "Part of Bi 6p lies far down, among the s bands, which pull its lower mark down to −11.5 eV, and can pull its centre too, which comes out at −4.05 eV, so neither is given as a value.", "The remaining notes are on the crystal's structure and ground state.", "The ground state's band edges weren't searched for again with spin–orbit coupling, so its gap with that may be too wide."]}, "run_times": {"this_property": ["Our DFT code, r²SCAN single point with density of states (12 atoms, 100 k-points, 900-point k-mesh for the density of states): 64 s on 16 vCPUs (Intel Xeon)."]}}